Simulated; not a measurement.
{"formula": "La2Ni7Al12", "space_group": "P-6", "property": "plasma frequency and Fermi velocity", "method": {"name": "r²SCAN", "program": "The DFT code and BoltzTraP2 26.3.1", "known_error": "In our tests on 28 metals, its plasma frequencies missed the measured ones by 13% in the median and were mostly too high, most of all in the magnets Fe and FeSn, at 1.7 and 2.6 times the measured."}, "notes": ["BoltzTraP2 interpolated the bands from 81 irreducible k-points. The sums over the Fermi surface are at 300 K, without spin–orbit coupling. The plasma frequency is Drude's, unscreened. All electrons are taken to have one mean free path λ, which isn't calculated. Correlations that make electrons heavier are left out."], "values": {"plasma_frequency_eV": 2.95, "rms_fermi_velocity_1e5_m_per_s": 4.06, "resistivity_times_mean_free_path_1e-16_ohm_m2": 23.8, "lowest_plasma_frequency_eV": 1.8, "highest_plasma_frequency_eV": 4.43, "resistivity_times_mean_free_path_along_best_axis_1e-16_ohm_m2": 11.1, "resistivity_times_mean_free_path_along_worst_axis_1e-16_ohm_m2": 56.0}, "structure": {"cell": {"a": 9.568, "c": 4.065}, "sites": [["La", "1a", 0, 0, 0], ["La", "1d", "1/3", "2/3", 0.5], ["Ni", "1e", "2/3", "1/3", 0], ["Ni", "3j", 0.0136, 0.452, 0], ["Ni", "3k", 0.2538, 0.2459, 0.5], ["Al", "3j", 0.145, 0.7592, 0], ["Al", "3j", 0.383, 0.2102, 0], ["Al", "3k", 0.0171, 0.2792, 0.5], ["Al", "3k", 0.5493, 0.4181, 0.5]], "relaxed_in": "r²SCAN", "starting_structure": "a calculated one from the Alexandria database"}, "ground_state": {"method": "r²SCAN", "program": "dft", "energy_above_hull_meV_per_atom": 70, "magnetic_order": "none"}, "notes_on_the_results": {"notes": ["The plasma frequency is 1.80 eV in the ab plane and 4.43 along c, with a root mean square of 2.95. On their own k-mesh, these sums have 0.31 states per eV and atom at the Fermi level.", "The resistivity times λ is 56.0 × 10⁻¹⁶ Ω m² in the ab plane and 11.1 along c, with a harmonic mean of 23.8."]}, "run_times": {"this_property": ["r²SCAN single point with band energies, 3 runs (21 atoms, 160 k-points): from 15 s (bands at 35 k-points) to 47 s (bands at 320 k-points) on 16 vCPUs (AMD EPYC), summing to 84 s.", "BoltzTraP2, band interpolation and Boltzmann transport, 2 runs (21 atoms, 11 bands): 5 s (35 irreducible k-points) and 7 s (81 irreducible k-points) on 4 vCPUs (Intel Xeon).", "Together these used 23 vCPU-minutes."]}}